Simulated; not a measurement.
{"formula": "CsAgThTe3", "space_group": "Cmcm", "property": "relaxed structure and formation energy", "method": {"name": "r²SCAN+rVV10", "program": "our DFT code"}, "notes": ["A learned potential took the relaxation's first steps, and DFT finished it. No distortion of lower symmetry was looked for, except any that an order of spins or orbitals brings, so the crystal may be unstable against one.", "The values with spin–orbit coupling rest on a further run, with no atom moved. All the others leave it out. In our tests on ThN and ThTe, the coupling raised the formation energy by 0.01 eV per atom in our DFT code, but by 0.06 and 0.03 in VASP.", "The hull is built from a list of measured and predicted phases of these elements, in the same method. Most of those were relaxed by a learned potential and then loosely by DFT, which in a few left the potential's cell as it was.", "In our tests the cohesive energies of 22 transition metals missed by 0.4 eV per atom on average, and a compound carries its elements' errors in proportion.", "In our tests the cohesive energies of Th to Cm missed by up to 1 eV per atom.", "A label such as Te1 counts that element's sites, in the structure's order.", "The formation energy is relative to bcc Cs, fcc Ag, fcc Th and trigonal Te.", "Our list of phases has no other structure of this formula, so none was compared.", "Thorium has no stable isotope, so this crystal is radioactive.", "r²SCAN+rVV10 puts Cu's and Ag's filled d levels too high, so such a compound's gap is typically 0.6 to 1.1 eV too narrow, and can close.", "With spin–orbit coupling a gap in r²SCAN+rVV10 is usually too narrow, so it needn't be nearer the real one than the gap without."], "values": {"formation_energy_eV_per_atom": -1.213, "energy_above_hull_meV_per_atom": 0, "cohesive_energy_eV_per_atom": 4.18, "band_gap_eV": 1.61, "gap_is_direct": false, "least_direct_gap_eV": 1.69, "density_g_per_cm3": 6.44, "volume_Å3_per_atom": 36.8, "magnetic_order": "none", "formation_energy_with_spin_orbit_eV_per_atom": -1.209, "band_gap_with_spin_orbit_eV": 1.47, "least_direct_gap_with_spin_orbit_eV": 1.58, "dimensions_of_bonding": 3, "is_polar": false, "nearest_neighbours_Å": {"Ag–Te": 2.8, "Th–Te": 3.13, "Cs–Te": 3.78}, "neighbours": {"Cs": "8 Te (2 at 3.78, 4 at 3.88 and 2 at 4.03 Å)", "Ag": "4 Te (2 at 2.80 and 2 at 2.83 Å) [AgTe₄ tetrahedron, angles 107 to 116°]", "Th": "6 Te (2 at 3.13 and 4 at 3.15 Å) [ThTe₆ octahedron, angles 86 to 94°]", "Te1": "2 Ag at 2.83 Å (107° apart), 2 Th at 3.13 Å and 2 Cs at 3.78 Å", "Te2": "1 Ag at 2.80 Å, 2 Th at 3.15 Å and 3 Cs (2 at 3.88 and 1 at 4.03 Å)"}, "shortest_distances_of_other_pairs_Å": {"Ag–Th": 3.76}, "lowest_mixture_of_other_formulas": [{"formula": "Cs2Ag2ThTe4", "space_group": "C2/m", "share_of_atoms": 0.75, "formation_energy_eV_per_atom": -1.083, "structure_is_from": "Alexandria"}, {"formula": "ThTe2", "space_group": "Pnma", "share_of_atoms": 0.25, "formation_energy_eV_per_atom": -1.425, "structure_is_by_analogy": true}], "energy_above_that_mixture_meV_per_atom": -45}, "structure": {"cell": {"a": 4.546, "b": 16.541, "c": 11.745}, "sites": [["Cs", "4c", 0, 0.2521, 0.25], ["Ag", "4c", 0, 0.5372, 0.25], ["Th", "4a", 0, 0, 0], ["Te", "4c", 0, 0.9349, 0.25], ["Te", "8f", 0, 0.3726, 0.5484]], "relaxed_in": "r²SCAN+rVV10", "before_relaxation": {"source": "a calculated one from the Open Quantum Materials Database", "space_group": "Cmcm", "cell": {"a": 4.565, "b": 16.863, "c": 11.806}, "sites": [["Cs", "4c", 0, 0.2515, 0.25], ["Ag", "4c", 0, 0.5379, 0.25], ["Th", "4a", 0, 0, 0], ["Te", "4c", 0, 0.9356, 0.25], ["Te", "8f", 0, 0.3741, 0.5468]]}}, "notes_on_the_results": {"notes": ["Through its 4 Te, Ag shares edges with 4 Th, and corners with 2 Ag (Ag–Te–Ag 107°). Through its 6 Te, Th shares edges with 4 Ag and 2 Th, and corners with 2 Th (Th–Te–Th 140°). That count leaves out Cs.", "No moments survive from a start with parallel spins.", "The band gap is indirect, from Γ to the zone-boundary point k = (0, 1, 0). The least direct gap lies at the zone-boundary point k = (0, 1, 0). Here k is in the reciprocal axes of the conventional cell."], "on_the_method": {"known_error": "On compounds with a large volume per atom in our tests, it missed measured formation enthalpies by 0.06 eV per atom and volumes by 1.7% on average. Its competing phases and elements may have used any of our builds. Put on one zero, their energies agreed within 0.13 meV per atom in nine of ten, but about one magnetic run in fifty ended in another state."}}, "run_times": {"relaxation_and_ground_state": ["The learned potential PET-MAD, first guess at the structure, which DFT may not use (12 atoms): 11 s on 4 vCPUs (AMD EPYC).", "Our DFT code, r²SCAN+rVV10 single point, 2 runs (12 atoms): 11 s (20 k-points) and 19 s (24 k-points, spin-polarised) on 4 vCPUs (Intel Xeon).", "Our DFT code, r²SCAN+rVV10 relaxation, 2 runs (12 atoms): 7 s (120 k-points, 2 steps) and 9 s (24 k-points, 7 steps) on 16 vCPUs (AMD EPYC).", "Our DFT code, r²SCAN+rVV10 single point with band energies (12 atoms, 24 k-points, bands at 48 k-points): 6 s on 16 vCPUs (AMD EPYC).", "Our DFT code, r²SCAN+rVV10 single point with band energies (12 atoms, 24 k-points, bands at 8 k-points): 15 s on 4 vCPUs (Intel Xeon).", "Our DFT code, r²SCAN+rVV10+SOC single point with band energies, 2 runs (12 atoms, 20 k-points): 9 s (bands at 7 k-points) and 21 s (with a search for the band edges over many further k-points) on 16 vCPUs.", "Together these used 18 vCPU-minutes."]}}